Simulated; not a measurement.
{"formula": "Bi2MgTiO6", "space_group": "R3", "property": "refractive index and optical absorption", "method": {"name": "r²SCAN with spin–orbit coupling, by independent particles, with the shift that would give HSE06's gap without the coupling, and without excitons, local fields or phonons", "program": "dft", "known_error": "In our tests it missed 15 measured gaps of compounds of Tl, Pb or Bi by 0.4 eV on average, mostly too low, and eight refractive indices were 4% too high."}, "notes": ["Each transition is smeared by 0.1 eV, which limits how well an onset is placed.", "The onsets share the error of HSE06's gap. In our tests on 35 oxides of early transition metals to which it gave over 4 eV, HSE06's gap was always wider than the measured one, mostly an edge of absorption, by 1.0 eV on average.", "The remaining notes are on the crystal's structure and ground state.", "With spin–orbit coupling a gap in r²SCAN is usually too narrow, so it needn't be nearer the real one than the gap without."], "values": {"refractive_index_at_long_wavelengths": 2.4, "electronic_permittivity": 5.75, "refractive_index_at_589_nm": 2.51, "refractive_index_at_589_nm_by_polarisation": {"across c": 2.56, "along c": 2.42}, "birefringence_at_long_wavelengths": 0.107, "birefringence_at_589_nm": 0.138, "abbe_number": 16, "onset_of_direct_absorption_at_1_per_μm_eV": 3.79, "onset_above_band_gap_eV": 0.07, "onset_of_direct_absorption_at_10_per_μm_eV": 3.87, "direct_absorption_at_589_nm_per_μm": 0, "efficiency_of_an_ideal_solar_cell_0.5_μm_thick_by_direct_absorption_percent": 0.3}, "structure": {"cell": {"a": 5.589, "c": 13.98}, "sites": [["Bi", "3a", 0, 0, 0], ["Bi", "3a", 0, 0, 0.493], ["Mg", "3a", 0, 0, 0.7162], ["Ti", "3a", 0, 0, 0.2173], ["O", "9b", 0.1041, 0.3623, 0.7821], ["O", "9b", 0.1108, 0.7722, 0.2795]], "relaxed_in": "r²SCAN", "starting_structure": "a calculated one from the Materials Project"}, "ground_state": {"method": "r²SCAN", "program": "dft", "energy_above_hull_meV_per_atom": 14, "magnetic_order": "none"}, "notes_on_the_results": {"notes": ["Every transition is moved up by 0.86 eV, which without the coupling would make the least direct gap 4.08 eV, as in HSE06. The coupling narrows r²SCAN's least direct gap by 0.29 eV, to 2.94 eV, which the shift makes 3.79 eV. It narrows r²SCAN's band gap by 0.29 eV, and the same change turns the 4.01 eV in HSE06 into 3.72 eV.", "Up to 11 eV, the mean ε₂, smoothed, has peaks of 8.1 at 5.5 eV and 8.2 at 8.2 eV.", "Without the coupling, by the same functional and shift, absorption would reach 1 per μm at 4.09 eV, which is 0.08 eV above its band gap of 4.01 eV; the index at 589 nm would be 2.44; the Abbe number would be 19.6; a film's efficiency would be 0.0%.", "The remaining notes are on the crystal's structure and ground state.", "Without spin–orbit coupling, a wide gap in r²SCAN of an oxide of Bi is typically within about 10% of the measured edge of absorption."]}, "run_times": {"this_property": ["HSE06 single point with band energies (10 atoms, 50 k-points, bands at 5 k-points): 16 s on 16 vCPUs (AMD EPYC).", "r²SCAN+SOC single point with band energies (10 atoms, 4×4×4 k-mesh, with a search for the band edges over many further k-points): 10 s on 16 vCPUs (AMD EPYC).", "r²SCAN+SOC single point with independent-particle optics (10 atoms, 5×5×5 k-mesh, 20×20×20 k-mesh for the optics, 68 empty bands): 15 min on 32 vCPUs (AMD EPYC).", "r²SCAN single point with independent-particle optics (10 atoms, 5×5×5 k-mesh, 20×20×20 k-mesh for the optics, 34 empty bands): 3.1 min on 16 vCPUs (AMD EPYC).", "r²SCAN single point with independent-particle optics (10 atoms, 5×5×5 k-mesh, 34 empty bands): 3.6 min on 4 vCPUs (AMD EPYC).", "Together these used 9.0 vCPU-hours."]}}